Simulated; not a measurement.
{"formula": "Bi7Fe3Ti3O21", "space_group": "Cm", "property": "band gap", "method": {"name": "HSE06, without phonons or spin–orbit coupling, but for the values that name the coupling", "program": "dft", "known_error": "In our tests on 44 magnetic insulators of 3d metals, HSE06 missed the measured gap, mostly an edge of absorption, by 0.7 eV on average, and was usually too wide."}, "notes": ["Whether the gap is direct is judged in the zone of the magnetic cell, which is twice as large as the crystal's primitive cell and folds its bands.", "Excitations within a partly filled d shell can absorb light far below this gap.", "That is with the moments along c, and is only an estimate, since a magnet's band edges may be other states in the two methods.", "The remaining notes are on the crystal's structure and ground state.", "r²SCAN+U can choose the wrong magnetic order, or give one to a crystal that really has none."], "caution": "The crystal's structure or ground state is in some doubt; see the notes after the results.", "structure": {"cell": {"a": 5.707, "b": 5.55, "c": 28.331, "beta": 95.35}, "sites": [["Bi", "2a", 0, 0, 0], ["Bi", "2a", 0.0337, 0, 0.1657], ["Bi", "2a", 0.0862, 0, 0.3052], ["Bi", "2a", 0.1584, 0, 0.4589], ["Bi", "2a", 0.2425, 0, 0.6014], ["Bi", "2a", 0.3242, 0, 0.7426], ["Bi", "2a", 0.4475, 0, 0.9118], ["Fe", "2a", 0.4874, 0, 0.2409], ["Fe", "2a", 0.6211, 0, 0.5219], ["Fe", "2a", 0.7017, 0, 0.6639], ["Ti", "2a", 0.4377, 0, 0.0971], ["Ti", "2a", 0.5617, 0, 0.3809], ["Ti", "2a", 0.7888, 0, 0.8109], ["O", "2a", 0.3747, 0, 0.0341], ["O", "2a", 0.4124, 0, 0.1721], ["O", "2a", 0.4679, 0, 0.3127], ["O", "2a", 0.5329, 0, 0.4486], ["O", "2a", 0.6142, 0, 0.5907], ["O", "2a", 0.694, 0, 0.7328], ["O", "2a", 0.7925, 0, 0.8728], ["O", "4b", -0.0046, 0.2594, 0.7985], ["O", "4b", 0.1498, 0.2407, 0.1078], ["O", "4b", 0.1619, 0.2489, 0.9545], ["O", "4b", 0.1994, 0.2319, 0.2453], ["O", "4b", 0.2586, 0.2414, 0.3798], ["O", "4b", 0.3329, 0.235, 0.5157], ["O", "4b", 0.412, 0.2339, 0.658]], "relaxed_in": "r²SCAN+U (U = 2.5 eV on Fe and 1.4 eV on Ti)", "starting_structure": "a calculated one from the Materials Project"}, "values": {"band_gap_eV": 3.35, "gap_type": "direct", "least_direct_gap_eV": 3.35, "band_gap_with_spin_orbit_eV": 3.15, "sizes_of_the_largest_moments_within_atomic_spheres_μB": {"Fe": 3.92, "O": 0.11}}, "ground_state": {"method": "r²SCAN+U", "program": "dft", "energy_above_hull_meV_per_atom": 30, "band_gap_eV": 2.39, "band_gap_with_spin_orbit_eV": 2.19, "magnetic_order": "antiferromagnetic"}, "notes_on_the_results": {"notes": ["The gap with spin–orbit coupling is HSE06's, less the 0.20 eV that the coupling takes from the gap in r²SCAN+U on this structure.", "The remaining notes are on the crystal's structure and ground state.", "The ground state's band edges weren't searched for again with spin–orbit coupling, so its gap with that may be too wide."]}, "run_times": {"this_property": ["HSE06 single point with band energies (68 atoms, 9 k-points, bands at 3 k-points, spin-polarised): 2.4 min on 32 vCPUs (AMD EPYC)."]}}